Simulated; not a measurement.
{"formula": "Mo3Al", "space_group": "Pm-3n", "property": "relaxed structure and ground state", "method": {"name": "LDA", "program": "dft", "in_general": "The crystal is relaxed with density functional theory in a plane-wave PAW code, using LDA, the local density approximation, with spin. DFT starts from a learned potential's guess (PET-MAD or PET-OMat) where that lies near the starting structure, and from the starting structure too where the guess goes far. A few collinear magnetic orders are tried wherever a moment survives, and the relaxation keeps the starting symmetry unless such an order lowers it. All this is at 0 K, for perfectly ordered crystals, without zero-point energy, spin–orbit coupling, a Hubbard U or long-range dispersion forces.", "caveats": ["Its PAW files were made for PBE, and in tests two programs' LDA formation energies typically differed by 0.01 eV per atom, and by 0.02 in oxides."]}, "structure": {"cell": {"a": 4.888}, "sites": [["Mo", "6c", 0.25, 0, 0.5], ["Al", "2a", 0, 0, 0]], "relaxed_in": "LDA", "starting_structure": "a calculated one from the Materials Project", "before_relaxation": {"space_group": "Pm-3n", "cell": {"a": 4.951}, "sites": [["Mo", "6c", 0.25, 0, 0.5], ["Al", "2a", 0, 0, 0]]}}, "values": {"volume_Å3_per_atom": 14.6, "density_g_per_cm3": 8.95, "formation_energy_eV_per_atom": -0.254, "band_gap_eV": 0.0, "magnetic_order": "none"}, "notes_on_the_results": {"notes": ["Relaxed Mo₃Al: space group Pm-3n, 8 atoms in the primitive cell, 14.60 Å³ per atom, 8.95 g/cm³", "Neighbours: Mo has 10 Mo (2 at 2.44 and 8 at 2.99 Å) and 4 Al at 2.73 Å. Al has 12 Mo at 2.73 Å [icosahedron].", "Formation energy: −0.254 eV per atom, from bcc Mo (space group Im-3m) and fcc Al (space group Fm-3m).", "Magnetism: no moments. No lower state came from starting with parallel spins.", "Band gap (LDA): none, so it is a metal. The density of states at the Fermi level, averaged over about 0.1 eV, is 0.39 per eV per atom."]}, "run_times": {"this_calculation": ["LDA single point, 5 runs (8 atoms): from 7 s (7×7×7 k-mesh, spin-polarised, light settings) to 11 s (5×5×5 k-mesh, spin-polarised) on 4 vCPUs (Intel Xeon), summing to 44 s.", "LDA relaxation (8 atoms, 500 k-points, 5 steps): 13 s on 4 vCPUs (Intel Xeon).", "LDA single point with band energies (8 atoms, 500 k-points, bands at 85 k-points): 11 s on 4 vCPUs (Intel Xeon).", "Together these used 4.5 vCPU-minutes."]}}